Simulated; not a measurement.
{"formula": "Ta2O5", "space_group": "Pbam", "property": "refractive index and optical absorption", "method": {"name": "r²SCAN by independent particles, moved to HSE06's gap, without excitons, local fields, phonons or spin–orbit coupling", "program": "dft", "known_error": "In our tests on 54 crystals with direct gaps over 1.2 eV, it missed the refractive index measured below the gap by 3% on average, while Abbe numbers were about a quarter too high, and absorption near the edge was often only half the measured."}, "notes": ["The onsets share the error of HSE06's gap. In our tests on 35 oxides of early transition metals to which it gave over 4 eV, HSE06's gap was always wider than the measured one, mostly an edge of absorption, by 1.0 eV on average.", "Coordinates of k are in the reciprocal axes of the conventional cell.", "The remaining notes are on the crystal's structure and ground state.", "In a wide-gap oxide of Ti, V, Nb, Ta, Mo or W, the gap in r²SCAN is typically 0 to 15% below the measured edge of absorption, by our tests."], "caution": "The crystal's structure or ground state is in some doubt; see the notes after the results.", "values": {"refractive_index_at_long_wavelengths": 1.88, "electronic_permittivity": 3.53, "refractive_index_at_589_nm": 1.92, "refractive_index_at_589_nm_by_polarisation": {"along a": 1.86, "along b": 1.95, "along c": 1.95}, "birefringence_at_long_wavelengths": 0.08, "birefringence_at_589_nm": 0.089, "abbe_number": 29, "onset_of_direct_absorption_at_1_per_μm_eV": 4.88, "onset_above_band_gap_eV": 0.29, "onset_of_direct_absorption_at_10_per_μm_eV": 5.43, "direct_absorption_at_589_nm_per_μm": 0, "efficiency_of_an_ideal_solar_cell_0.5_μm_thick_by_direct_absorption_percent": 0.0}, "measured": ["Measured on Ta2O5 (phase not stated): electronic permittivity 4.84 (from refractive index squared).", "Measured on Ta2O5 (phase not stated): electronic permittivity 4.84 (refractive index squared).", "Measured on Ta2O5 (phase not stated): refractive index 2.24 (single crystal, at 514.5 nm).", "Measured on Ta2O5 (phase not stated): refractive index 2.28 (at 400 nm).", "Measured on Ta2O5 (phase not stated): refractive index 2.27 (at 488 nm)."], "structure": {"cell": {"a": 5.603, "b": 12.125, "c": 3.563}, "sites": [["Ta", "4g", 0.1471, 0.1424, 0], ["O", "2a", 0, 0, 0], ["O", "4g", -0.1177, 0.2281, 0], ["O", "4h", 0.2364, 0.618, 0.5]], "relaxed_in": "r²SCAN", "starting_structure": "a calculated one from the Materials Project"}, "ground_state": {"method": "r²SCAN", "program": "dft", "energy_above_hull_meV_per_atom": 114, "magnetic_order": "none"}, "notes_on_the_results": {"notes": ["Every transition is moved up by 1.03 eV, which makes the least direct gap 4.59 eV, as in HSE06. That is also its band gap.", "The transition across r²SCAN's least direct gap, at the zone-boundary point k = (0, 0, 0.5), is weak: its Kane energy 2|p|²/m is 0.22 eV, as a mean over polarisations (0.00 along a, 0.00 along b and 0.65 along c). The first transition at that point whose mean Kane energy is 1 eV or more lies 0.71 eV higher.", "Some polarisation reaches 1 per μm at 4.64 eV, and at 5.16 eV all of them do, a spread of 0.53 eV. By axis, it is first reached at 5.16 eV along a, 5.08 eV along b and 4.64 eV along c.", "Up to 12 eV, the mean ε₂, smoothed, has peaks of 4.5 at 6.0 eV, 5.7 at 7.3 eV, 3.4 at 9.1 eV and 3.4 at 10.4 eV.", "The remaining notes are on the crystal's structure and ground state.", "The crystal's relaxation moved far from the starting structure.", "The crystal lies 114 meV per atom above another structure of this formula, one built by analogy with a form of Nb₂O₅, in space group C2/c.", "Another structure of this formula, one from the Materials Project in space group C2/m, lies 101 meV per atom below the crystal."]}, "run_times": {"this_property": ["HSE06 single point with band energies (14 atoms, 24 k-points, bands at 4 k-points): 19 s on 16 vCPUs (AMD EPYC).", "r²SCAN single point with independent-particle optics, 2 runs (14 atoms, 72 k-points): 20 s (1 k-point for the optics, 47 empty bands) and 2.7 min (69 empty bands) on 4 vCPUs (AMD EPYC).", "Together these used 17 vCPU-minutes."]}}